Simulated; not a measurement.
{"formula": "KHfF5", "space_group": "Immm", "property": "spin–orbit splittings at the band edges", "method": {"name": "r²SCAN with spin–orbit coupling", "program": "dft", "known_error": "In our tests on 11 semiconductors with no atom heavier than tellurium, r²SCAN's split-off energies were typically 5% under the measured ones (in Carrier and Wei, arXiv:cond-mat/0403409), while its gaps are usually too narrow, and its spin splittings have had only one test against measurement (Sakano et al., arXiv:1205.3005)."}, "notes": ["The bands, and so the gap, were made self-consistent with spin–orbit coupling, with no atom moved.", "The crystal has an inversion, which with time reversal keeps every level twofold, so no band's spins are split.", "Coordinates of k are in the reciprocal axes of the conventional cell.", "The remaining notes are on the crystal's structure and ground state.", "The gap of a halide in r²SCAN is typically 25 to 35% too narrow, by our tests."], "caution": "The crystal's structure or ground state is in some doubt; see the notes after the results.", "structure": {"cell": {"a": 4.145, "b": 7.435, "c": 9.093}, "sites": [["K", "2a", 0, 0, 0], ["Hf", "2c", 0.5, 0.5, 0], ["F", "2d", 0.5, 0, 0.5], ["F", "4h", 0, 0.2669, 0.5], ["F", "4i", 0, 0, 0.284]], "relaxed_in": "r²SCAN", "starting_structure": "a calculated one from the Alexandria database"}, "values": {"r²SCAN_gap_without_the_coupling_eV": 7.53, "r²SCAN_gap_with_the_coupling_eV": 7.45, "valence_top_at": "Γ", "conduction_bottom_at": "zone-boundary point k = (0, 0, 1)", "valence_spin_splitting_meV": 0, "valence_spin_splitting_coefficient_α_eV_Å": 0, "conduction_spin_splitting_meV": 0, "conduction_spin_splitting_coefficient_α_eV_Å": 0}, "ground_state": {"method": "r²SCAN", "program": "dft", "energy_above_hull_meV_per_atom": 75, "magnetic_order": "none"}, "notes_on_the_results": {"notes": ["Without the coupling, the conduction edge at Γ has three levels within 207 meV. With it, the second pair of levels there lies 285 meV higher than the first, and the third 330 meV higher. The closest fit to one threefold level has a split-off energy of 230 meV. That doesn't count as a value, since the fit misses one of the levels by 26 meV.", "Without the coupling, the valence edge isn't a threefold level that lies clear of the other bands, so it gets no split-off energy.", "The remaining notes are on the crystal's structure and ground state.", "The crystal lies 75 meV per atom above another structure of this formula, one built by analogy with a form of KZrF₅, in space group P-1."]}, "run_times": {"this_property": ["r²SCAN+SOC single point with band energies (7 atoms, 72 k-points, with a search for the band edges over many further k-points): 3 s on 16 vCPUs (AMD EPYC)."]}}